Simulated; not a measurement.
{"formula": "Ba3CeMgS6", "space_group": "R-3c", "property": "relaxed structure and formation energy", "method": {"name": "r²SCAN+rVV10", "program": "dft", "known_error": "On compounds with a large volume per atom in our tests, it missed measured formation enthalpies by 0.06 eV per atom and volumes by 1.7% on average. Its competing phases and elements may have used any of our builds. Put on one zero, their energies agreed within 0.13 meV per atom in nine of ten, but about one magnetic run in fifty ended in another state."}, "notes": ["A learned potential took the relaxation's first steps, and DFT finished it. No distortion of lower symmetry was looked for, except any that an order of spins or orbitals brings, so the crystal may be unstable against one.", "The hull is built from a list of measured and predicted phases of these elements, in the same method. Most of those were relaxed by a learned potential and then loosely by DFT, which in a few left the potential's cell as it was.", "The formation energy is relative to bcc Ba, fcc Ce, hcp Mg and orthorhombic S₈.", "Our list of phases has no other structure of this formula, so none was compared.", "r²SCAN leaves the 4f electron of trivalent Ce at the Fermi level, which can make an insulator a metal. A partly filled 4f shell has several states in r²SCAN, and a calculation can end in one that is up to 0.1 eV per atom above the lowest.", "The gap in r²SCAN+rVV10 is typically 20 to 30% too narrow, by our tests."], "caution": "Some of these results are doubtful; see the notes after them.", "values": {"formation_energy_eV_per_atom": -2.26, "energy_above_hull_meV_per_atom": 0, "cohesive_energy_eV_per_atom": 5.11, "band_gap_eV": 1.19, "gap_is_direct": true, "least_direct_gap_eV": 1.19, "density_g_per_cm3": 4.43, "volume_Å3_per_atom": 26.19, "magnetic_order": "none", "dimensions_of_bonding": 3, "is_polar": false, "nearest_neighbours_Å": {"Mg–S": 2.6, "Ce–S": 2.74, "Ba–S": 3.15}, "neighbours": {"Ba": "8 S at 3.15 to 3.31 Å", "Ce": "6 S at 2.74 Å [CeS₆ trigonal prism]", "Mg": "6 S at 2.60 Å [MgS₆ octahedron, angles 86 to 94°]", "S": "1 Mg at 2.60 Å, 1 Ce at 2.74 Å and 4 Ba at 3.15 to 3.31 Å"}, "shortest_distances_of_other_pairs_Å": {"Ce–Mg": 3.43, "Ba–Mg": 3.94}, "lowest_mixture_of_other_formulas": [{"formula": "Ba4CeS6", "space_group": "R-3c", "share_of_atoms": 0.714, "formation_energy_eV_per_atom": -2.365, "structure_is_by_analogy": true}, {"formula": "MgS", "space_group": "Fm-3m", "share_of_atoms": 0.182, "formation_energy_eV_per_atom": -1.699, "structure_is_from": "the Materials Project"}, {"formula": "BaCe2S5", "space_group": "P2_1/c", "share_of_atoms": 0.104, "formation_energy_eV_per_atom": -2.202, "structure_is_by_analogy": true}], "energy_above_that_mixture_meV_per_atom": -33}, "structure": {"cell": {"a": 12.06, "c": 13.725}, "sites": [["Ba", "18e", 0.3797, 0, 0.25], ["Ce", "6a", 0, 0, 0.25], ["Mg", "6b", 0, 0, 0], ["S", "36f", 0.0257, 0.1812, 0.3829]], "relaxed_in": "r²SCAN+rVV10", "before_relaxation": {"source": "a guess, made by putting other elements into another crystal's structure, and relaxing or resizing it with learned potentials", "space_group": "R-3c", "cell": {"a": 12.138, "c": 13.752}, "sites": [["Ba", "18e", 0.3784, 0, 0.25], ["Ce", "6a", 0, 0, 0.25], ["Mg", "6b", 0, 0, 0], ["S", "36f", 0.0255, 0.1809, 0.3829]]}}, "notes_on_the_results": {"notes": ["Through its 8 S, Ba shares faces with 4 Ba and 2 Mg, edges with 4 Ba and 3 Ce, and corners with 4 Ba, 2 Ce and 2 Mg. Through its 6 S, Ce shares faces with 2 Mg, edges with 9 Ba, and corners with 6 Ba. Through its 6 S, Mg shares faces with 6 Ba and 2 Ce, and corners with 6 Ba.", "The relaxed crystal is itself among the listed phases, one built by analogy with a form of Ba₃SmInS₆.", "No moments survive from a start with parallel spins.", "The band gap is direct, at a point near k = (0.33, 0.67, 0.17). The conduction bands are as low at a point near k = (0, 0.06, 1.11), to within 0.01 eV. Here k is in the reciprocal axes of the conventional cell.", "Its Ce comes out tetravalent, with no moment, which is doubtful in a compound without N, O, F or Cl: in our tests Ce was trivalent in all 30 such compounds that had a gap and a measured structure, though most of their formulas ask for that. So the real crystal, if it exists, may have moments on Ce, and then a narrower gap or none, whatever the method's usual error."]}, "run_times": {"relaxation_and_ground_state": ["The learned potential PET-MAD, first guess at the structure, which DFT may not use (22 atoms): 11 s on 4 vCPUs (AMD EPYC).", "r²SCAN+rVV10 single point, 2 runs (22 atoms): 6 s (3×3×3 k-mesh, spin-polarised) and 14 s (80 k-points) on 16 vCPUs.", "r²SCAN+rVV10 relaxation (22 atoms, 3×3×3 k-mesh, 5 steps): 12 s on 16 vCPUs (Intel Xeon).", "r²SCAN+rVV10 single point with band energies, 2 runs (22 atoms, 3×3×3 k-mesh): 10 s (bands at 16 k-points) and 12 s (bands at 28 k-points) on 16 vCPUs (Intel Xeon).", "Together these used 15 vCPU-minutes."]}}